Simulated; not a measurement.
{"formula": "LaY2Cu2Al7", "space_group": "R-3m", "property": "surface energy and work function", "of": {"face": "(0 1 -1 2)", "termination": "CuAl2, with Y at 0.25 Å beneath it as cut"}, "method": {"name": "r²SCAN on a slab", "program": "dft", "known_error": "In our r²SCAN tests, work functions were 0.2 eV too low on average and up to 0.7 (37 faces of 16 crystals), and five elements' mean surface energies within 21% of measurement; compounds' are untested."}, "notes": ["The surface stress is rough: in our test on one face of a metal, it went from 0.8 to 1.9 N/m with the mesh and the thickness.", "The cut breaks 15.9 Y–Al (3.20 to 3.27 Å), 7.9 Al–Al (2.72 Å), 7.9 Cu–Al (2.61 Å), 7.9 La–Al (3.43 Å), 4.0 Cu–Cu (3.19 Å), 4.0 La–Cu (3.19 Å) and 4.0 Y–Y (3.43 Å) bonds per nm², for the two new faces together.", "The slab is bare and stoichiometric. A learned potential (PET-OMat) chose its cut and starting positions, from which r²SCAN relaxed it. A reconstruction may have been missed, and no other thickness was tried."], "values": {"surface_energy_J_per_m2": 1.41, "work_function_eV": 3.79, "tensile_surface_stress_averaged_over_directions_N_per_m": 1.3, "outer_atoms_move_out_from_slab_middle_A": {"Cu": -0.26, "Al": -0.06}}, "structure": {"cell": {"a": 5.531, "c": 25.616}, "sites": [["La", "3a", 0, 0, 0], ["Y", "6c", 0, 0, 0.1421], ["Cu", "6c", 0, 0, 0.3354], ["Al", "3b", 0, 0, 0.5], ["Al", "18h", 0.1637, 0.8363, 0.254]], "relaxed_in": "r²SCAN", "starting_structure": "a calculated one from the Open Quantum Materials Database", "slab": {"atoms": 36, "thickness_A": 13.5, "surface_cell": {"a": 5.53, "b": 9.12, "gamma": 90.0}}}, "ground_state": {"method": "r²SCAN", "program": "dft", "energy_above_hull_meV_per_atom": 0, "magnetic_order": "none"}, "run_times": {"this_property": ["The learned potential PET-OMat, first guess at the structure, which DFT may not use (12 atoms): 9 s on 4 vCPUs (Intel Xeon).", "The learned potential PET-OMat, screening and relaxations of candidate slabs, 4 runs (at most 112 atoms): from 35 s (1 face) to 3.9 min (12 faces) on 16 vCPUs, summing to 6.0 min.", "r²SCAN relaxation in a fixed cell, 5 runs (cell with vacuum): from 21 s (24 atoms, 49 k-points, 4 steps) to 1.8 min (72 atoms, 16 k-points, 5 steps) on 16 vCPUs (Intel Xeon), summing to 5.5 min.", "r²SCAN single point, 10 runs: from 17 s (24 atoms, 100 k-points, cell with vacuum) to 2.4 min (72 atoms, 30 k-points, cell with vacuum) on 16 vCPUs (Intel Xeon), summing to 9.8 min.", "Together these used 5.7 vCPU-hours.", "These runs were for 5 cuts of its faces together."]}}